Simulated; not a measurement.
{"material": "A free film of polar orthorhombic (Pca2₁) ZrO2 with (100) faces, 6 layers of cations thick, in a 1×2 cell, at its crystal's own lattice, bare, doped with 1 × (1 Ti for Zr) in the cell", "series": ["A free film of ZrO2, 6 layers of cations thick, with 4 in each, at its crystal's own lattice, doped with 1 × (1 Ti for Zr) in the cell. What changes is the phase and its face.", "A free film of a compound in the phase polar orthorhombic (Pca2₁) with (100) faces, 6 layers of cations thick, in a 1×2 cell, at its crystal's own lattice, bare, doped with 1 × (1 Ti for the host's cation) in the cell. What changes is the compound.", "A free film of polar orthorhombic (Pca2₁) ZrO2 with (100) faces, 6 layers of cations thick, in a 1×2 cell, at its crystal's own lattice, bare, doped with 1 × (a dopant's neutral group) in the cell. What changes is the dopant."], "method": "Plane-wave PAW DFT in VASP 6.6.1, with static nuclei and a 600 eV cutoff, on a neutral periodic film of Zr23TiO48 with 14 Å of vacuum and a dipole correction. It was cut from the crystal's r²SCAN+rVV10 structure (indexed on a cell of 5.273, 5.062 and 5.085 Å at 90.0°, 90.0° and 90.0°), with a face of 5.062 × 10.169 Å at 90.0°. Energies are on a 2×1 k-mesh that is shifted off Γ. Levels are on a 2×1 one with Γ, which can miss a band's edge, and so are HSE06's energies, as differences from r²SCAN+rVV10's. One-shot HSE06 is HSE06's energy and levels on r²SCAN+rVV10's orbitals, without self-consistency. There is no vibrational energy, substrate or electrode. The cell has 24 cation sites, 4 in each layer, so the dopants aren't dilute. At each depth the learned potential PET-MAD, with an electrostatic term of ours, searched their sites and surroundings, from the undoped film's r²SCAN+rVV10 structure. The dopants stay in the named layers of cations, or for an anion beside them, and anything that only balances their charge may lie about a layer further. The middle is only 2 layers under a face's, so it isn't the bulk. It is both central layers, which dopants may share, so the sign of the vacuum's step there can depend on which the search took. r²SCAN+rVV10 relaxed the lowest few, with every atom free and steps from PET-MAD, and the other functionals' values are single points on the lowest that keeps the phase, or failing that the lowest. For the solution energy the undoped film takes up 1 cation of rutile TiO2 and gives off 1 cation of monoclinic ZrO2. By our own mark, a doped film keeps its phase if the bonds of the half of its cations that lie furthest from the dopants are, as vectors, within 0.16 Å of the undoped film's on average.", "known_errors": ["r²SCAN+rVV10's segregation energies, against 4 estimated from annealed surfaces (Y in ZrO2 and Al2O3, Ca in MgO and Mg in Al2O3): 143% off on average (our mark is 50%), and 3 are too large in size; 4 of 4 have the right sign. This missed our marks. Their trends across dopants, and the solution energies, are unchecked.", "The crystals' ionisation energies in HSE06, one-shot or self-consistent, against 9 from photoemission on oxides and GaN: 7% off on average (our mark is 10%), and 3 are too large in size; the changes between them are 71% off (mark 50%), and 24 of 27 go the right way. This missed our marks.", "A search with twice the effort, from another seed, found a lower form, by over 0.05 eV a cell, in 3 of 35 of the dopants' depths that keep their phase. The largest gain was 1.05 eV a cell, or 70% of their mean solution energy.", "In PBEsol, Quantum ESPRESSO's energies for each area differ from VASP's by 1.1% on average, in 82 of our bare films.", "On average over the 319 of our bare ZrO2 films that had both, one-shot HSE06 differs from self-consistent HSE06 by 0.2% in the energy for each area, +0.05 eV (+0.6%) in the ionisation energy and +0.12 eV (+2.4%) in the gap.", "A dopant's own empty level may be further off. One-shot gaps are wider than self-consistent ones by 10% in TiO2, 32% in CeO2, and within 5% of them in our other compounds that had both.", "A doped film often has several nearly tied forms, and which is lowest can change the vacuum's step by 1 eV, or as much as its whole size."], "doubts": ["Some of these results are doubtful; see the notes after them."], "thickness_at_the_crystal's_density_nm": 1.58, "segregation_energy_eV_per_Ti": {"about": "The film's energy with the dopants there, over that with them in its middle.", "in the top layer": {"r²SCAN+rVV10": -0.678, "r²SCAN": -0.646, "PBEsol": -0.883, "LDA": -1.023, "one-shot HSE06": -0.762, "methods_agree_on_the_sign": "yes"}, "in the second layer": {"r²SCAN+rVV10": -0.099, "r²SCAN": -0.064, "PBEsol": -0.086, "LDA": -0.142, "one-shot HSE06": -0.011, "methods_agree_on_the_sign": "too close to tell"}}, "about_the_edges": "Against the vacuum beside each face. The film's own edges are its last filled and first empty levels, wherever in the film they lie.", "the_undoped_film's_own_edges_eV": {"r²SCAN+rVV10": {"top": {"ionisation_energy": 7.57, "electron_affinity": 3.57}, "bottom": {"ionisation_energy": 7.57, "electron_affinity": 3.57}, "gap": 4.01}, "one-shot HSE06": {"top": {"ionisation_energy": 8.34, "electron_affinity": 3.12}, "bottom": {"ionisation_energy": 8.34, "electron_affinity": 3.12}, "gap": 5.21}}, "about_the_sites": "Coordinations are Hoppe's effective ones, with their weighted bond lengths, and charges are Bader's.", "with_the_dopants": {"in the top layer": {"search": "PET-MAD relaxed 204 starts, of which 6 left the phase, and r²SCAN+rVV10 relaxed 2. Of PET-MAD's starts, 6 came from the forms that like dopants or hosts take. The others ended +0.20 eV from this one.", "r²SCAN+rVV10_change_in_the_bonds_far_from_them_A": 0.02, "that_change_in_each_layer_from_the_top_A": [0.52, 0.24, 0.1, 0.03, 0.01, 0.01], "solution_energy_eV_per_Ti": {"r²SCAN+rVV10": -0.543, "r²SCAN": -0.556, "PBEsol": -0.747, "LDA": -0.774, "one-shot HSE06": -0.654, "methods_agree_on_the_sign": "yes"}, "change_from_the_undoped_film_in_the_top's_vacuum_over_the_bottom's_eV": {"r²SCAN+rVV10": 0.85, "r²SCAN": 0.86, "PBEsol": 0.77, "LDA": 0.78}, "the_film's_own_edges_eV": {"r²SCAN+rVV10": {"top": {"ionisation_energy": 8.36, "electron_affinity": 4.42}, "bottom": {"ionisation_energy": 7.5, "electron_affinity": 3.57}, "gap": 3.93}, "one-shot HSE06": {"top": {"ionisation_energy": 9.1, "electron_affinity": 3.98}, "bottom": {"ionisation_energy": 8.24, "electron_affinity": 3.12}, "gap": 5.12}}, "r²SCAN+rVV10_sites": [{"what": "Ti", "depth_under_the_top_layer_A": -0.07, "coordination": 4.3, "bond_A": 1.874, "bader_charge_e": 2.25}]}, "in the second layer": {"search": "PET-MAD relaxed 195 starts, of which 47 left the phase, and r²SCAN+rVV10 relaxed 4. Of PET-MAD's starts, 7 came from the forms that like dopants or hosts take. The others ended -0.13 (out of the phase), -0.12 (out of the phase) and +0.01 eV from this one.", "r²SCAN+rVV10_change_in_the_bonds_far_from_them_A": 0.03, "that_change_in_each_layer_from_the_top_A": [0.21, 0.24, 0.07, 0.04, 0.02, 0.02], "solution_energy_eV_per_Ti": {"r²SCAN+rVV10": 0.037, "r²SCAN": 0.025, "PBEsol": 0.05, "LDA": 0.107, "one-shot HSE06": 0.097, "methods_agree_on_the_sign": "too close to tell"}, "change_from_the_undoped_film_in_the_top's_vacuum_over_the_bottom's_eV": {"r²SCAN+rVV10": -0.01, "r²SCAN": -0.02, "PBEsol": -0.02, "LDA": -0.02}, "the_film's_own_edges_eV": {"r²SCAN+rVV10": {"top": {"ionisation_energy": 7.56, "electron_affinity": 4.12}, "bottom": {"ionisation_energy": 7.58, "electron_affinity": 4.14}, "gap": 3.44}, "one-shot HSE06": {"top": {"ionisation_energy": 8.33, "electron_affinity": 3.21}, "bottom": {"ionisation_energy": 8.34, "electron_affinity": 3.23}, "gap": 5.12}}, "r²SCAN+rVV10_sites": [{"what": "Ti", "depth_under_the_top_layer_A": 2.68, "coordination": 4.1, "bond_A": 1.873, "bader_charge_e": 2.29}]}, "in the middle": {"search": "PET-MAD relaxed 180 starts, of which 100 left the phase, and r²SCAN+rVV10 relaxed 5. Of PET-MAD's starts, 6 came from the forms that like dopants or hosts take. The others ended -0.29 (out of the phase), -0.18 (out of the phase), -0.18 (out of the phase) and -0.18 (out of the phase) eV from this one.", "r²SCAN+rVV10_change_in_the_bonds_far_from_them_A": 0.05, "that_change_in_each_layer_from_the_top_A": [0.08, 0.15, 0.19, 0.07, 0.04, 0.02], "solution_energy_eV_per_Ti": {"r²SCAN+rVV10": 0.135, "r²SCAN": 0.089, "PBEsol": 0.136, "LDA": 0.249, "one-shot HSE06": 0.108, "methods_agree_on_the_sign": "yes"}, "change_from_the_undoped_film_in_the_top's_vacuum_over_the_bottom's_eV": {"r²SCAN+rVV10": 0.07, "r²SCAN": 0.07, "PBEsol": 0.05, "LDA": 0.05}, "the_film's_own_edges_eV": {"r²SCAN+rVV10": {"top": {"ionisation_energy": 7.57, "electron_affinity": 4.25}, "bottom": {"ionisation_energy": 7.5, "electron_affinity": 4.18}, "gap": 3.32}, "one-shot HSE06": {"top": {"ionisation_energy": 8.34, "electron_affinity": 3.35}, "bottom": {"ionisation_energy": 8.27, "electron_affinity": 3.27}, "gap": 5.0}}, "r²SCAN+rVV10_sites": [{"what": "Ti", "depth_under_the_top_layer_A": 5.61, "coordination": 5.2, "bond_A": 1.947, "bader_charge_e": 2.33}]}}, "r²SCAN+rVV10_structure_with_the_dopants_in_the_top_layer": {"cell_A": [[5.062, 0.0, 0.0], [0.0, 10.169, 0.0], [0.0, 0.0, 29.3]], "fractional_positions": {"O": "0.0299 0.7733 0.7613; 0.5258 0.2376 0.7610; 0.4424 0.5177 0.7602; 0.5196 0.9697 0.7593; 0.0410 0.0541 0.7144; 0.9175 0.5412 0.7053; 0.5178 0.7610 0.6900; 0.4406 0.2509 0.6778; 0.5634 0.0104 0.6730; 0.4468 0.5077 0.6717; 0.0125 0.7821 0.6669; 0.9265 0.3102 0.6652; 0.0890 0.0478 0.6151; 0.0505 0.5472 0.6095; 0.5592 0.7524 0.5979; 0.5254 0.2534 0.5912; 0.5235 0.5006 0.5839; 0.5492 0.0015 0.5839; 0.0320 0.2818 0.5746; 0.0851 0.8045 0.5733; 0.9482 0.0447 0.5204; 0.9495 0.5448 0.5202; 0.4822 0.7482 0.5065; 0.4614 0.2486 0.5045; 0.4789 0.9977 0.4946; 0.4761 0.4983 0.4934; 0.9569 0.7917 0.4823; 0.9413 0.2956 0.4812; 0.0632 0.0416 0.4295; 0.0605 0.5414 0.4287; 0.5394 0.7479 0.4166; 0.5367 0.2475 0.4158; 0.5350 0.9970 0.4026; 0.5317 0.4969 0.4019; 0.0627 0.7896 0.3915; 0.0597 0.2882 0.3910; 0.9638 0.0315 0.3373; 0.9649 0.5307 0.3369; 0.4883 0.7463 0.3280; 0.4848 0.2465 0.3276; 0.4884 0.9953 0.3081; 0.4894 0.4950 0.3074; 0.9709 0.7740 0.3012; 0.9673 0.2748 0.3004; 0.0086 0.0066 0.2444; 0.0095 0.5074 0.2441; 0.5012 0.7439 0.2390; 0.4990 0.2426 0.2387", "Ti": "0.3855 0.1049 0.7271", "Zr": "0.2359 0.6456 0.7257; 0.8115 0.8900 0.7244; 0.6375 0.3894 0.7220; 0.7475 0.6257 0.6447; 0.7642 0.1510 0.6358; 0.3116 0.8813 0.6337; 0.2539 0.3734 0.6290; 0.2652 0.6284 0.5515; 0.2736 0.1189 0.5505; 0.7518 0.8713 0.5414; 0.7287 0.3751 0.5392; 0.7445 0.6227 0.4603; 0.7430 0.1230 0.4599; 0.2748 0.8714 0.4505; 0.2685 0.3710 0.4496; 0.2676 0.1222 0.3688; 0.2655 0.6229 0.3687; 0.7466 0.8708 0.3601; 0.7440 0.3708 0.3597; 0.7502 0.6247 0.2757; 0.7486 0.1246 0.2756; 0.2637 0.8693 0.2709; 0.2629 0.3690 0.2706"}}, "notes_on_the_results": {"doubts": ["The film with the dopants in the second layer is only metastable. Another, in which the bonds far from them change by 0.30 Å, lies 0.13 eV a cell lower in r²SCAN+rVV10. No barrier towards the lower film was calculated, so this one may only rest on a shoulder on the way there.", "The film with the dopants in the middle is only metastable. Another, in which the bonds far from them change by 0.35 Å, lies 0.29 eV a cell lower in r²SCAN+rVV10. No barrier towards the lower film was calculated, so this one may only rest on a shoulder on the way there.", "The undoped film may have such a lower form too, whether or not its own record has found one, so this doesn't show that the dopants cause it."]}, "run_times": ["a crystal's r²SCAN+rVV10 relaxation in VASP, with steps from PET-MAD, 10 runs (12 to 24 atoms): 274 to 1,537 s each on 16 vCPUs (AMD EPYC, Intel Xeon).", "a search of the faces with the learned potential PET-MAD, 4 runs (36 to 72 atoms): 157 to 364 s each on 16 vCPUs (AMD EPYC, Intel Xeon).", "a film's r²SCAN+rVV10 relaxation in VASP, with steps from PET-MAD, 18 runs (36 to 72 atoms): 510 to 2,219 s each on 16 vCPUs (AMD EPYC, Intel Xeon).", "a crystal's r²SCAN+rVV10 relaxation in VASP, with steps from PET-MAD, 3 runs (6 to 12 atoms): 218 to 446 s each on 8 vCPUs (AMD EPYC, Intel Xeon).", "a search of the dopants' sites with the learned potential PET-MAD, 6 runs (72 atoms): 173 to 466 s each on 32 vCPUs (AMD EPYC, Intel Xeon).", "a search of the dopants' sites with the learned potential PET-MAD, 6 runs (72 atoms): 67 to 113 s each on 8 vCPUs (AMD EPYC, Intel Xeon).", "a film's single points in VASP, in r²SCAN+rVV10, r²SCAN, PBEsol and the LDA, with Bader's charges by critic2, 4 runs (72 atoms): 1,778 to 2,327 s each on 16 vCPUs (AMD EPYC).", "a film's one-shot HSE06 single point in VASP, after one in r²SCAN+rVV10, 4 runs (72 atoms): 1,148 to 1,486 s each on 16 vCPUs (AMD EPYC).", "a crystal's single points in VASP, in r²SCAN+rVV10, r²SCAN, PBEsol and the LDA, with Bader's charges by critic2, 2 runs (6 to 24 atoms): 170 to 497 s each on 8 vCPUs (AMD EPYC).", "a crystal's one-shot HSE06 single point in VASP, after one in r²SCAN+rVV10 (24 atoms): 267 s on 16 vCPUs (AMD EPYC).", "a crystal's one-shot HSE06 single point in VASP, after one in r²SCAN+rVV10, 2 runs (6 to 12 atoms): 197 to 206 s each on 8 vCPUs (AMD EPYC).", "a crystal's single points in VASP, in r²SCAN+rVV10, r²SCAN, PBEsol and the LDA, with Bader's charges by critic2 (12 atoms): 179 s on 16 vCPUs (AMD EPYC)."]}